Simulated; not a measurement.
{"formula": "RbKAs2P", "space_group": "Fmmm", "property": "spin–orbit splittings at the band edges", "method": {"name": "r²SCAN with spin–orbit coupling", "program": "dft", "known_error": "In our tests on 11 semiconductors with no atom heavier than tellurium, r²SCAN's split-off energies were typically 5% under the measured ones (in Carrier and Wei, arXiv:cond-mat/0403409), while its gaps are usually too narrow, and its spin splittings have had only one test against measurement (Sakano et al., arXiv:1205.3005)."}, "notes": ["The bands, and so the gap, were made self-consistent with spin–orbit coupling, with no atom moved.", "The crystal has an inversion, which with time reversal keeps every level twofold, so no band's spins are split.", "Coordinates of k are in the reciprocal axes of the conventional cell."], "caution": "The crystal's structure or ground state is in some doubt; see the notes after the results.", "values": {"r²SCAN_gap_without_the_coupling_eV": 0.67, "r²SCAN_gap_with_the_coupling_eV": 0.67, "valence_top_at": "zone-boundary point k = (0, 1, 0)", "conduction_bottom_at": "zone-boundary point k = (0, 1, 0)", "valence_spin_splitting_meV": 0, "valence_spin_splitting_coefficient_α_eV_Å": 0, "conduction_spin_splitting_meV": 0, "conduction_spin_splitting_coefficient_α_eV_Å": 0}, "structure": {"cell": {"a": 8.987, "b": 9.807, "c": 14.336}, "sites": [["Rb", "8h", 0, 0.23, 0], ["K", "8f", 0.25, 0.25, 0.25], ["As", "16n", 0.2193, 0, 0.4164], ["P", "8i", 0, 0, 0.3368]], "relaxed_in": "r²SCAN+rVV10", "starting_structure": "a calculated one from the Open Quantum Materials Database"}, "ground_state": {"method": "r²SCAN+rVV10", "program": "dft", "energy_above_hull_meV_per_atom": 23, "magnetic_order": "none"}, "notes_on_the_results": {"notes": ["Without the coupling, neither edge is a threefold level that lies clear of the other bands, so no split-off energy is given.", "The remaining notes are on the crystal's structure and ground state.", "At its size, the gap in r²SCAN+rVV10 is typically 20 to 40% too narrow, by our tests, and can be under half the real one."]}, "run_times": {"this_property": ["r²SCAN single point, 2 runs (10 atoms): 9 s (32 k-points) and 23 s (147 k-points) on 4 vCPUs (Intel Xeon).", "r²SCAN single point with band energies (10 atoms, 75 k-points, bands at 72 k-points): 11 s on 16 vCPUs (Intel Xeon).", "r²SCAN single point with band energies, 3 runs (10 atoms, 75 k-points): from 17 s (bands at 10 k-points) to 21 s (bands at 17 k-points) on 4 vCPUs (Intel Xeon), summing to 58 s.", "r²SCAN+SOC single point with band energies (10 atoms, 45 k-points, with a search for the band edges over many further k-points): 19 s on 16 vCPUs (Intel Xeon).", "Together these used 14 vCPU-minutes."]}}